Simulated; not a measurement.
{"formula": "Sc4RhZn", "space_group": "F-43m", "property": "electric field gradients and quadrupole couplings", "method": {"name": "r²SCAN", "program": "dft", "known_error": "In our tests on 74 crystals, 83 quadrupole couplings of various elements lay typically 10% from the measured ones, and within 25% four times in five, though small ones can be far off."}, "notes": ["The gradients are for atoms at rest. Vzz is the tensor's principal value of largest size. A coupling is the size of eQVzz/h, for the isotope's tabulated quadrupole moment Q (Stone, IAEA, INDC(NDS)-0833, 2021). A site's number counts its element's sites in the structure's order."], "caution": "Some of these results are doubtful; see the notes after them.", "structure": {"cell": {"a": 12.462}, "sites": [["Sc", "16e", 0.1105, 0.1105, 0.1105], ["Sc", "24f", 0.3144, 0, 0], ["Sc", "24g", 0.5603, 0.25, 0.25], ["Rh", "16e", 0.8983, 0.8983, 0.8983], ["Zn", "16e", 0.3308, 0.3308, 0.3308]], "relaxed_in": "r²SCAN", "starting_structure": "a calculated one from the Alexandria database"}, "values": {"sites": {"Sc1": {"Vzz_1e21_V_per_m2": -0.92, "asymmetry": 0.0, "Vzz_axis": "along ⟨111⟩", "isotope": "45Sc", "quadrupole_coupling_size_MHz": 4.91, "highest_NQR_line_MHz": 1.05}, "Sc2": {"Vzz_1e21_V_per_m2": -0.53, "asymmetry": 0.17, "Vzz_axis": "along ⟨110⟩ (towards a neighbouring Zn)", "isotope": "45Sc", "quadrupole_coupling_size_MHz": 2.83, "highest_NQR_line_MHz": 0.605}, "Sc3": {"Vzz_1e21_V_per_m2": -3.58, "asymmetry": 0.0, "Vzz_axis": "along ⟨110⟩ (towards a neighbouring Rh)", "isotope": "45Sc", "quadrupole_coupling_size_MHz": 19.0, "highest_NQR_line_MHz": 4.08}, "Rh": {"Vzz_1e21_V_per_m2": 7.06, "asymmetry": 0.0}, "Zn": {"Vzz_1e21_V_per_m2": 1.22, "asymmetry": 0.0, "isotope": "67Zn", "quadrupole_coupling_size_MHz": 3.6, "highest_NQR_line_MHz": 1.08}}}, "ground_state": {"method": "r²SCAN", "program": "dft", "energy_above_hull_meV_per_atom": 12, "magnetic_order": "none"}, "notes_on_the_results": {"notes": ["At Rh and Zn, a coarser mesh of k-points may change the gradient by up to a quarter, or by 0.04 × 10²¹ V/m² where it is small."]}, "run_times": {"this_property": ["r²SCAN single point with electric field gradients, 2 runs (24 atoms): 17 s (6×6×6 k-mesh) and 40 s (432 k-points) on 16 vCPUs."]}}